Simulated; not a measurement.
{"formula": "BaCd2(AsO4)2", "space_group": "R-3", "property": "refractive index and optical absorption", "method": {"name": "r²SCAN by independent particles, moved to HSE06's gap, without excitons, local fields, phonons or spin–orbit coupling", "program": "dft", "known_error": "In our tests on 54 crystals with direct gaps over 1.2 eV, it missed the refractive index measured below the gap by 3% on average, while Abbe numbers were about a quarter too high, and absorption near the edge was often only half the measured."}, "notes": ["The onsets share the error of HSE06's gap. In our tests on 31 oxides and halides of Zn, Cd, Ga, In, Ge, Sn or Sb, HSE06's gap was nearly always narrower than the measured one, by 0.55 eV on average.", "The remaining notes are on the crystal's structure and ground state.", "The gap in r²SCAN is typically 20 to 30% too narrow, by our tests."], "values": {"refractive_index_at_long_wavelengths": 1.84, "electronic_permittivity": 3.4, "refractive_index_at_589_nm": 1.87, "refractive_index_at_589_nm_by_polarisation": {"across c": 1.87, "along c": 1.88}, "birefringence_at_long_wavelengths": 0.0, "birefringence_at_589_nm": 0.002, "abbe_number": 39, "onset_of_direct_absorption_at_1_per_μm_eV": 4.58, "onset_above_band_gap_eV": 0.79, "onset_of_direct_absorption_at_10_per_μm_eV": 5.19, "direct_absorption_at_589_nm_per_μm": 0, "efficiency_of_an_ideal_solar_cell_0.5_μm_thick_by_direct_absorption_percent": 0.1}, "structure": {"cell": {"a": 5.321, "c": 22.345}, "sites": [["Ba", "3a", 0, 0, 0], ["Cd", "6c", 0, 0, 0.1824], ["As", "6c", 0, 0, 0.4162], ["O", "6c", 0, 0, 0.342], ["O", "18f", 0.0098, 0.3874, 0.2252]], "relaxed_in": "r²SCAN", "starting_structure": "a calculated one, made by putting other elements into a structure from the Materials Project or the Crystallography Open Database and relaxing it with the learned potential PET-OMat"}, "ground_state": {"method": "r²SCAN", "program": "dft", "energy_above_hull_meV_per_atom": 6, "magnetic_order": "none"}, "notes_on_the_results": {"notes": ["Every transition is moved up by 1.12 eV, which makes the least direct gap 3.80 eV, as in HSE06. That is also its band gap.", "The transition across r²SCAN's least direct gap, at Γ, is weak: its Kane energy 2|p|²/m is 0.31 eV, as a mean over polarisations (0.47 across c and 0.00 along c). That is summed over the 2 transitions within about 0.03 eV of the lowest. The first transition at that point whose mean Kane energy is 1 eV or more lies 0.86 eV higher.", "Direct absorption that is under 1 per μm, but can still matter in a thick piece, begins at the least direct gap of 3.80 eV.", "The polarisations' onsets lie close together: their spread, from where one reaches 1 per μm to where all do, is 0.01 eV.", "Up to 11 eV, the mean ε₂, smoothed by 0.1 eV, has a peak of 3.2 at 9.1 eV."]}, "run_times": {"this_property": ["HSE06 single point with band energies (13 atoms, 49 k-points, bands at 3 k-points): 31 s on 16 vCPUs (Intel Xeon).", "r²SCAN single point with independent-particle optics (13 atoms, 81 k-points, 109 bands, k·p interpolation between the k-points): 40 s on 4 vCPUs (Intel Xeon).", "r²SCAN single point with independent-particle optics (13 atoms, 81 k-points, 1 k-point for the optics, 26 empty bands): 17 s on 4 vCPUs (Intel Xeon).", "Together these used 12 vCPU-minutes."]}}